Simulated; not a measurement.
{"formula": "La6Zn2Al", "space_group": "Immm", "property": "Bader charges", "method": {"name": "r²SCAN, with Bader's analysis of the density", "program": "our DFT code", "known_error": "In our tests on over 100 crystals, our DFT code's and VASP's mean charges of an element differed by 0.01 e in the median, and by about 0.3 e at most, in perchlorates, where our DFT code's match a calculation with all the electrons."}, "notes": ["Sites are numbered by element in the order of the structure's list, and are given only where an element's atoms differ by 0.05 e or more.", "A Bader charge is not an oxidation state: in a salt it's usually smaller, and in an alloy it also counts how the atoms share the space.", "Our own script averages the atoms' charges, and gives any maximum of the density on a bond between two like atoms of a non-metal or metalloid to those atoms.", "Electrons between the atoms, as in an electride, count as an atom's unless the density has a maximum there."], "values": {"mean_charges_e": {"La": 0.71, "Zn": -1.24, "Al": -1.77}, "charges_of_unlike_sites_e": {"La1": 0.6, "La2": 0.76, "La3": 0.77, "Zn1": -1.19, "Zn2": -1.29, "Al1": -1.84, "Al2": -1.71}, "mean_basin_volumes_Å3": {"La": 30.9, "Zn": 27.5, "Al": 38.4}}, "structure": {"cell": {"a": 10.217, "b": 10.368, "c": 10.516}, "sites": [["La", "8l", 0, 0.3008, 0.2445], ["La", "8m", 0.2224, 0, 0.1798], ["La", "8n", 0.268, 0.3188, 0], ["Zn", "4g", 0, 0.1307, 0], ["Zn", "4i", 0, 0, 0.378], ["Al", "2b", 0, 0.5, 0.5], ["Al", "2d", 0.5, 0, 0.5]], "relaxed_in": "r²SCAN", "starting_structure": "a calculated one from the Alexandria database"}, "ground_state": {"method": "r²SCAN", "program": "our DFT code", "energy_above_hull_meV_per_atom": 67, "magnetic_order": "none"}, "run_times": {"this_property": ["Our DFT code, r²SCAN single point with Bader charges (18 atoms, 192 k-points): 42 s on 16 vCPUs (AMD EPYC)."]}}